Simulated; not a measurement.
{"formula": "BeO", "crystal": "BeO", "space_group": "P6_3mc", "property": "how much a point defect lowers the lattice thermal conductivity", "of": {"defect": "Sb on Be's site", "site": "2b (0.3333, 0.6667, 0.0001)", "charge": 1, "unpaired_electrons": 0, "guest's_distance_from_that_site_in_r²SCAN_Å": 0.03, "masses_amu": {"Sb": 121.8, "Be": 9.0}, "1e20_per_cm3_as_percent_of_the_atoms": 0.069}, "series": ["Defects on Be's site in BeO, at a charge of +1, as scatterers of heat", "Sb on Be's site in BeO, at each charge, as a scatterer of heat", "Sb on Be's site in different crystals, at a charge of +1, as a scatterer of heat"], "method": {"programs": "VASP 6.6.1 for the forces, phono3py 4.13 for three-phonon scattering and the Boltzmann equation, FourPhonon 1.3 for four-phonon scattering, and our own scripts for the sum over the three lowest branches, isotope scattering (by Tamura's formula), relaxations, force constants and T-matrix", "steps": ["The defect's spin and starting structure were taken from a separate search of ours in VASP, among several structures. By that search's energies in r²SCAN, set against HSE06's band edges, this is its stable charge for Fermi levels from 3.16 to 6.08 eV above the valence-band top, in a gap of 9.56 eV.", "It was relaxed in r²SCAN in supercells of 72 and 192 sites, and from r²SCAN's structure in HSE06 and in PBEsol in 72, each at that method's own lattice constants, in a uniform background charge. Since one k-point can distort a defect in the small supercell, r²SCAN relaxed it there with 3 symmetric ones, and the force that one alone then leaves was taken out of the other two methods' relaxations. Its distances and stretching constants are given for the large supercell in r²SCAN, and for the small one in the other two.", "In each of those, force constants were calculated for the guest and its first neighbours, and for any far-moved or spin-bearing atoms and their neighbours, by moves of ±0.02 Å, with symmetry used for equivalent atoms. In r²SCAN's small supercell that was done for the nearest 18 atoms, out to about the second neighbours, and every method takes the outer ones' part from there. HSE06 and PBEsol take the change from the small supercell to the large one from r²SCAN. Further out, to about 7 Å, the change in the force constants comes from the defect's strain and the pure crystal's third-order constants.", "Each phonon's rate of scattering is the T-matrix's, which holds to all orders for one defect in an endless crystal (after Mingo and others, 2010). It's averaged over the defect's orientations, multiplied by the concentration, and added to the phonon's other rates. A rate that is given for a frequency is a weighted mean over the phonons within about 12% of it, each scaled to it as the fourth power (or within about 20% and as the square, for the pure crystal's). So near a sharp resonance it can be far from the rate at that very frequency. Mass and bonds interfere, so their separate parts don't add up to the whole. A resonance here is a frequency at which one scattering channel's phase shift rises through an odd multiple of π/2, where that channel scatters as strongly as it can. It may be sharp or very broad, and is counted only if the shift goes on by at least 0.1π before it falls back. The shifts are found with the crystal's spectrum smoothed over about 0.2% of its highest frequency, so a resonance that needs a sharper feature of that spectrum, such as a flat band's edge, isn't counted. In 200 tests on coarser grids of frequencies and wavevectors, 96% gave the same result within 3%. In the others the lowest resonance moved by up to 60%, or was found on only one grid.", "The pure crystal was relaxed in each method, at 0 K and with no thermal expansion. HSE06's was relaxed in r²SCAN with the hybrid's change in the forces and stress added, as found in a supercell of 72 atoms.", "Its harmonic force constants come from moving each atom by ±0.02 Å, in r²SCAN in a supercell of 192 atoms. HSE06's and PBEsol's are those, plus the method's own difference from r²SCAN in 72 atoms. Each supercell has one k-point, away from Γ, and a cutoff of 420 eV. The dipoles' long-range part has VASP's Born charges in PBEsol, and the electronic permittivity in r²SCAN from our DFT code. It's multiplied by 0.97 in HSE06 and 0.87 in PBEsol, as fitted to their distant force constants.", "Its third- and fourth-order constants were fitted to the forces in small, randomly shaken supercells, in r²SCAN and in PBEsol. HSE06 has no fit of its own. It takes r²SCAN's, with the third order multiplied by 1.06, the ratio of the two methods' cubic forces in one shaken supercell.", "The conductivity is the lattice's alone, with three-phonon, four-phonon and natural isotope scattering, and is a mean over directions unless one is named. Relaxation times were summed over a mesh of 10,625 wavevectors, except in the three lowest branches, which our own script summed over 6,000 distinct ones that crowd towards Γ. There the three- and four-phonon rates are interpolated, with the three-phonon ones near Γ calculated on meshes two and four times as fine. For longer waves than were calculated, both are taken to fall as the square of the frequency. What the full solution of the Boltzmann equation adds to the relaxation times' result was taken from a mesh of 2,025 wavevectors, and the tunnelling between branches was added."], "known_error": "This method missed our pass mark against measurements at 300 K. For 11 impurities that give few free carriers, r²SCAN's added thermal resistivity is typically off by a factor of 1.6, either way, where the mark was 1.5. The worst three are off by 2.5 to 3, and the conductivity itself typically by 22%. Of 21 pairs of their samples that differ clearly, 15 are in the right order. A twelfth impurity gave no result. No oxide is in that check. It's much worse for dopants that give free carriers. For five in Si, 3C-SiC and GaN, the measured added resistivity is typically four times r²SCAN's, and can be far more, probably because the carriers' own scattering is left out. So these values aren't those of a crystal with that many free carriers. The change in the force constants is cut off beyond the nearest atoms, in every method alike. Against r²SCAN's own forces for a frozen sound wave, on ten dopants, that put the bonds' part of the scattering off by about 10% in the middle of the acoustic band, and by a typical factor of 1.5 (2.7 at worst) at the lowest frequencies tested, either way. Against published calculations of 12 defects, r²SCAN's added resistivity is within 40% for nine. For three shallow dopants it's about two to four times smaller than theirs, which we haven't explained."}, "results": {"r²SCAN": {"mean_conductivity_at_300_K_without_free_carriers_W_per_m_K": {"pure": 348, "1e17 per cm³": 346, "1e18 per cm³": 334, "1e19 per cm³": 269, "1e20 per cm³": 104, "1e21 per cm³": 18.6}, "defects_per_cm3_that_lower_it_by": {"a tenth": 3.2e+18, "half": 3.9e+19}, "with_1e20_defects_per_cm3": {"fall_at_300_K_percent": 70, "added_thermal_resistivity_at_300_K_m_K_per_kW": 6.7, "conductivity_at_300_K_with_part_of_the_scattering_W_per_m_K": {"the change of mass alone": 180, "the change of the bonds alone": 112}, "other_conductivities_W_per_m_K": {"across c, at 300 K": {"pure": 346, "with_defects": 102}, "along c, at 300 K": {"pure": 353, "with_defects": 108}, "at 200 K": {"pure": 692, "with_defects": 106}, "at 400 K": {"pure": 228, "with_defects": 94.5}, "at 600 K": {"pure": 131, "with_defects": 74.2}, "with boundaries that limit free paths to 20 nm, at 300 K": {"pure": 55.0, "with_defects": 38.2}, "with boundaries that limit free paths to 100 nm, at 300 K": {"pure": 155, "with_defects": 71.4}, "with boundaries that limit free paths to 1000 nm, at 300 K": {"pure": 291, "with_defects": 94.7}}, "below_which_half_of_the_heat_is_carried_by_relaxation_times_at_300_K": {"frequency_THz": {"pure": 11}, "free_path_nm": {"pure": 87}}, "mean_scattering_rates_of_phonons_at_300_K_per_ns": {"3 THz": {"by_the_defects": 340, "by_their_mass_alone": 26, "by_their_bonds_alone": 930, "in_the_pure_crystal": 11}, "4 THz": {"by_the_defects": 73, "by_their_mass_alone": 430, "by_their_bonds_alone": 190, "in_the_pure_crystal": 22}, "6 THz": {"by_the_defects": 75, "by_their_mass_alone": 130, "by_their_bonds_alone": 190, "in_the_pure_crystal": 56}, "8 THz": {"by_the_defects": 120, "by_their_mass_alone": 56, "by_their_bonds_alone": 110, "in_the_pure_crystal": 85}, "12 THz": {"by_the_defects": 170, "by_their_mass_alone": 48, "by_their_bonds_alone": 130, "in_the_pure_crystal": 73}, "16 THz": {"by_the_defects": 200, "by_their_mass_alone": 58, "by_their_bonds_alone": 160, "in_the_pure_crystal": 89}}}, "lowest_resonance": {"frequency_THz": 1.8}, "the_guest's_neighbours": [{"to": "3 O", "distance_Å": 2.03, "stretching_constant_eV_per_Å2": 13.9}, {"to": "1 O", "distance_Å": 2.11, "stretching_constant_eV_per_Å2": 8.5}], "Be's_neighbours_in_the_pure_crystal": [{"to": "3 O", "distance_Å": 1.64, "stretching_constant_eV_per_Å2": 5.0}, {"to": "1 O", "distance_Å": 1.65, "stretching_constant_eV_per_Å2": 4.6}], "principal_stiffnesses_against_moving_that_atom_alone_eV_per_Å2": {"Sb": [23.8, 25.0, 25.0], "Be in the pure crystal": [15.8]}}, "HSE06": {"mean_conductivity_at_300_K_without_free_carriers_W_per_m_K": {"pure": 377, "1e17 per cm³": 375, "1e18 per cm³": 362, "1e19 per cm³": 292, "1e20 per cm³": 113, "1e21 per cm³": 20.5}, "defects_per_cm3_that_lower_it_by": {"a tenth": 3.2e+18, "half": 3.9e+19}, "with_1e20_defects_per_cm3": {"fall_at_300_K_percent": 70, "added_thermal_resistivity_at_300_K_m_K_per_kW": 6.2, "conductivity_at_300_K_with_part_of_the_scattering_W_per_m_K": {"the change of mass alone": 188, "the change of the bonds alone": 122}, "other_conductivities_W_per_m_K": {"across c, at 300 K": {"pure": 374, "with_defects": 111}, "along c, at 300 K": {"pure": 385, "with_defects": 118}, "at 200 K": {"pure": 749, "with_defects": 116}, "at 400 K": {"pure": 249, "with_defects": 103}, "at 600 K": {"pure": 146, "with_defects": 81.9}, "with boundaries that limit free paths to 20 nm, at 300 K": {"pure": 56.8, "with_defects": 39.7}, "with boundaries that limit free paths to 100 nm, at 300 K": {"pure": 162, "with_defects": 75.6}, "with boundaries that limit free paths to 1000 nm, at 300 K": {"pure": 312, "with_defects": 102}}, "below_which_half_of_the_heat_is_carried_by_relaxation_times_at_300_K": {"frequency_THz": {"pure": 11}, "free_path_nm": {"pure": 92}}, "mean_scattering_rates_of_phonons_at_300_K_per_ns": {"3 THz": {"by_the_defects": 400, "by_their_mass_alone": 24, "by_their_bonds_alone": 390, "in_the_pure_crystal": 12}, "4 THz": {"by_the_defects": 59, "by_their_mass_alone": 360, "by_their_bonds_alone": 330, "in_the_pure_crystal": 22}, "6 THz": {"by_the_defects": 70, "by_their_mass_alone": 140, "by_their_bonds_alone": 150, "in_the_pure_crystal": 51}, "8 THz": {"by_the_defects": 120, "by_their_mass_alone": 59, "by_their_bonds_alone": 100, "in_the_pure_crystal": 75}, "12 THz": {"by_the_defects": 160, "by_their_mass_alone": 49, "by_their_bonds_alone": 130, "in_the_pure_crystal": 73}, "16 THz": {"by_the_defects": 190, "by_their_mass_alone": 68, "by_their_bonds_alone": 150, "in_the_pure_crystal": 85}}}, "lowest_resonance": {"frequency_THz": 1.9}, "the_guest's_neighbours": [{"to": "3 O"}, {"to": "1 O"}], "Be's_neighbours_in_the_pure_crystal": [{"to": "3 O", "distance_Å": 1.64}, {"to": "1 O", "distance_Å": 1.65, "stretching_constant_eV_per_Å2": 5.1}], "principal_stiffnesses_against_moving_that_atom_alone_eV_per_Å2": {"Sb": [24.0, 25.8, 25.8], "Be in the pure crystal": [16.7, 17.8, 17.8]}}, "PBEsol": {"mean_conductivity_at_300_K_without_free_carriers_W_per_m_K": {"pure": 366, "1e17 per cm³": 364, "1e18 per cm³": 351, "1e19 per cm³": 284, "1e20 per cm³": 113, "1e21 per cm³": 20.8}, "defects_per_cm3_that_lower_it_by": {"a tenth": 3.2e+18, "half": 4.1e+19}, "with_1e20_defects_per_cm3": {"fall_at_300_K_percent": 69, "added_thermal_resistivity_at_300_K_m_K_per_kW": 6.1, "conductivity_at_300_K_with_part_of_the_scattering_W_per_m_K": {"the change of mass alone": 181, "the change of the bonds alone": 123}, "other_conductivities_W_per_m_K": {"across c, at 300 K": {"pure": 362, "with_defects": 110}, "along c, at 300 K": {"pure": 376, "with_defects": 118}, "at 200 K": {"pure": 738, "with_defects": 118}, "at 400 K": {"pure": 241, "with_defects": 102}, "at 600 K": {"pure": 140, "with_defects": 79.6}, "with boundaries that limit free paths to 20 nm, at 300 K": {"pure": 55.7, "with_defects": 39.3}, "with boundaries that limit free paths to 100 nm, at 300 K": {"pure": 158, "with_defects": 74.7}, "with boundaries that limit free paths to 1000 nm, at 300 K": {"pure": 301, "with_defects": 100}}, "below_which_half_of_the_heat_is_carried_by_relaxation_times_at_300_K": {"frequency_THz": {"pure": 10}, "free_path_nm": {"pure": 91}}, "mean_scattering_rates_of_phonons_at_300_K_per_ns": {"3 THz": {"by_the_defects": 320, "by_their_mass_alone": 30, "by_their_bonds_alone": 420, "in_the_pure_crystal": 12}, "4 THz": {"by_the_defects": 71, "by_their_mass_alone": 470, "by_their_bonds_alone": 280, "in_the_pure_crystal": 22}, "6 THz": {"by_the_defects": 71, "by_their_mass_alone": 120, "by_their_bonds_alone": 190, "in_the_pure_crystal": 49}, "8 THz": {"by_the_defects": 120, "by_their_mass_alone": 55, "by_their_bonds_alone": 110, "in_the_pure_crystal": 70}, "12 THz": {"by_the_defects": 160, "by_their_mass_alone": 55, "by_their_bonds_alone": 130, "in_the_pure_crystal": 74}, "16 THz": {"by_the_defects": 190, "by_their_mass_alone": 69, "by_their_bonds_alone": 140, "in_the_pure_crystal": 94}}}, "lowest_resonance": {"frequency_THz": 1.9}, "the_guest's_neighbours": [{"to": "3 O"}, {"to": "1 O"}], "Be's_neighbours_in_the_pure_crystal": [{"to": "3 O", "distance_Å": 1.65, "stretching_constant_eV_per_Å2": 5.6}, {"to": "1 O", "distance_Å": 1.65, "stretching_constant_eV_per_Å2": 5.1}], "principal_stiffnesses_against_moving_that_atom_alone_eV_per_Å2": {"Sb": [23.2, 23.4, 23.4], "Be in the pure crystal": [16.0, 17.0, 17.0]}}}, "structure": {"host": {"cell_in_Å": {"r²SCAN": {"a": 2.693, "c": 4.374}, "HSE06": {"a": 2.684, "c": 4.36}, "PBEsol": {"a": 2.694, "c": 4.376}}, "sites_in_r²SCAN": [["Be", "2b", 0.3333, 0.6667, 0.0001], ["O", "2b", 0.3333, 0.6667, 0.3779]], "starting_structure": "a measured one from the Crystallography Open Database"}, "the_guest's_place_in_r²SCAN_as_fractions_of_the_cell": [0.334, 0.667, 0.008], "nearby_atoms_in_r²SCAN_in_Å_from_the_guest_with_x_along_a_and_y_in_the_plane_of_a_and_b": [["Sb", 0.0, 0.0, 0.0], ["O", 1.65, -0.95, -0.72], ["O", 0.0, 1.9, -0.72], ["O", -1.65, -0.95, -0.72], ["O", 0.0, 0.0, 2.11], ["O", 0.0, 0.0, -2.68], ["Be", -1.4, 2.44, -0.03], ["Be", 1.42, -2.43, -0.04], ["Be", 2.81, -0.01, -0.04], ["Be", 1.4, 2.44, -0.04], ["Be", -2.81, -0.01, -0.04], ["Be", -1.42, -2.43, -0.04], ["Be", 1.4, -0.81, 2.31], ["Be", 0.0, 1.62, 2.31], ["Be", -1.4, -0.81, 2.31], ["Be", 1.43, -0.83, -2.34], ["Be", 0.0, 1.66, -2.34], ["Be", -1.43, -0.83, -2.34]]}, "notes": {"on all the methods": ["These values are for this defect alone, spread at random, with no clusters or precipitates. The higher concentrations may be far more than the crystal can dissolve.", "A charged defect comes with free carriers or with other defects that balance its charge, and their own scattering is left out, as is any heat that carriers conduct. For a shallow dopant, the free carriers can scatter more than the dopant does.", "The charge's pull on the ions is included only within the supercell. In 16 tests in r²SCAN, carrying it on to 11 Å by Coulomb's law typically raised the added resistivity by about 10% (from −4 to +21%), so it's probably a little low here, unless other charges screen that pull. The rates at the lowest frequencies typically rose by half, and at most nearly threefold, while some others fell. In 56 more tests it moved the lowest resonance by over 10% in about a tenth, and at most by a factor of two.", "Spin–orbit coupling is left out.", "In r²SCAN, the added resistivity at 1e20 per cm³ changes by 0.68% without the finest mesh of wavevectors, by relaxation times, and by 0.41% if the second neighbours' own force constants come from the strain alone.", "The pure crystal's own force constants and scattering rates were calculated once beforehand, in 112 core-hours, which the runs below leave out.", "VASP prints its BRMIX warning once in a charged cell's first, rough run, since that starts from neutral atoms' density. That one is harmless."]}, "run_times": ["r²SCAN relaxation in VASP (72 atoms): 747 s on 32 vCPUs (Intel Xeon).", "r²SCAN relaxation in VASP, 2 runs (72 to 192 atoms): 36 to 1,408 s each on 16 vCPUs (AMD EPYC).", "r²SCAN force constants in VASP, 4 runs (72 to 192 atoms): 939 to 2,044 s each on 16 vCPUs (AMD EPYC, Intel Xeon).", "the change in the force constants, and the supercell's stability, 4 runs: 1 to 3 s each on 4 vCPUs (AMD EPYC, Intel Xeon).", "the T-matrix, and the Boltzmann equation in phono3py, 3 runs: 203 to 272 s each on 16 vCPUs (AMD EPYC).", "the scattering's phase shifts, for any resonances, 3 runs: 81 to 109 s each on 16 vCPUs (AMD EPYC).", "HSE06 relaxation in VASP (72 atoms): 450 s on 16 vCPUs (AMD EPYC).", "HSE06 force constants in VASP (72 atoms): 1,788 s on 16 vCPUs (AMD EPYC).", "PBEsol relaxation in VASP (72 atoms): 137 s on 16 vCPUs (Intel Xeon).", "PBEsol force constants in VASP (72 atoms): 407 s on 16 vCPUs (AMD EPYC)."]}